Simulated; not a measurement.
{"formula": "MoS2", "space_group": "P6_3/mmc", "property": "point defect", "of": {"defect": "interstitial Cl"}, "method": {"name": "HSE06 supercell at one k-point, with the atoms relaxed from where r²SCAN+rVV10 left them after a search in PBEsol, and corrected for its size, with r²SCAN+rVV10's changes of energy in a larger supercell of 114 atoms", "program": "VASP 6.6.1, with our DFT code for the band gap and the permittivities, and pydefect 0.10.1 for the correction", "known_error": "This sort of defect wasn't checked systematically, but donors' levels deeper than 0.1 eV were 0.3 eV from measured ones on average, and anion vacancies' 0.5 eV; those tests had no larger supercell and no relaxation in the hybrid. This method failed a later check on impurities of many sorts, though it would have passed without the cases in Ge. It missed 11 of 52 measured levels, and we allowed at most a fifth. With each missed one put at a band edge, it was off by 17% of the gap on average, and a guess of mid-gap by 24%. That leaves out 54 more, which it hadn't settled or hadn't been run for. Of the 33 in hosts other than Ge it missed 2, and was off by 9%, against that guess's 24%."}, "notes": ["Charges from +1 to −1 were calculated, in a supercell of 54 atoms whose images lie 9.5 Å apart. There, at one mean-value k-point, away from Γ, VASP relaxed eleven defect structures with PBEsol, and then, with r²SCAN+rVV10, the best at each charge that the defect held. A relaxation stops, often at its first step in the second functional, once it is predicted to gain under 4 meV more in the first or 8 meV in the second, and that gain is counted. One that runs out of steps may have up to 50 meV left. The size correction (after Kumagai and Oba) uses a static permittivity of 5.8 to 14.8 by axis.", "Only its likeliest places were calculated, so a lower one may have been missed. Only the nearest neighbours are listed, so longer bonds may be left out."], "caution": "The crystal's structure or ground state is in some doubt; see the notes after the results.", "structure": {"cell": {"a": 3.173, "c": 12.435}, "sites": [["Mo", "2c", "1/3", "2/3", 0.25], ["S", "4f", "1/3", "2/3", 0.6249]], "relaxed_in": "r²SCAN+rVV10", "starting_structure": "a measured one from the Crystallography Open Database"}, "values": {"host_band_gap_eV": 1.45, "stable_charges": [1, -1], "transition_levels": [{"charges": "+1/-1", "above_valence_band_eV": 0.57, "below_conduction_band_eV": 0.89}]}, "ground_state": {"method": "r²SCAN+rVV10", "program": "our DFT code", "energy_above_hull_meV_per_atom": 0, "magnetic_order": "none"}, "notes_on_the_results": {"notes": ["VASP then relaxed the perfect cell and three of the defect's structures in HSE06, on the same lattice but without dispersion forces. The perfect cell's atoms moved by up to 0.02 Å, which gained 0.19 eV, and the defect's structures were given the same moves beforehand. The valence-band top is the perfect cell's highest level, moved by r²SCAN's step from its k-point to the true top. The gap of 1.45 eV is HSE06's by our DFT code on r²SCAN's structure, less the 0.02 eV by which relaxing narrowed it at the cell's k-point.", "With r²SCAN+rVV10, VASP also relaxed the states that are stable or nearly so in a larger supercell, of 114 atoms whose images lie 13.8 Å apart, and corrected them likewise. That changed their energies by +0.02 eV at +1, +0.04 eV at 0 and +0.19 eV at −1. HSE06 wasn't run in that cell, and its energies at those charges are given the same changes.", "As the Fermi level rises through the gap, the defect's charge goes from +1 to −1. (+1/−1) lies 0.57 eV above the valence-band top and 0.89 eV below the conduction-band bottom. It takes more than one electron at once (negative U), and there the charge 0 lies 0.48 eV higher by a hydrogen-like estimate.", "Counting from the valence-band top, the study from r²SCAN+rVV10's energies, in HSE06's gap of 1.47 eV on r²SCAN's structure, has (+1/−1) at 0.53 eV.", "At a charge of −1, it has 6 S at 2.62 Å. At a charge of +1, it has 1 S at 1.91 Å.", "The defect's own relaxation in HSE06 gained 0.03 eV at +1, 0.01 eV at 0 and 0.01 eV at −1.", "The functionals r²SCAN+rVV10 and HSE06 agree that this defect can turn positive (a donor level) or negative (an acceptor level), and that it is stable at a charge of +1 and −1. A level counts here however deep it is, and needn't dope the crystal. The one level that can be compared is (+1/−1): r²SCAN+rVV10 and HSE06 put it 36% and 39% of the way up their gaps, and differ by 3% of the gap. These results aren't independent: the hybrid starts from r²SCAN+rVV10's structures and spins and tries no other charge, and r²SCAN+rVV10 takes HSE06's band edges. The defect wasn't calculated in DD-RSH-CAM.", "Across a series of dopants between the atoms in this crystal, r²SCAN+rVV10 and HSE06 mostly agree on the trend of the levels that both give as values. Among 18 dopants, 64 pairs of those levels have the same charges and lie at least 5% of the gap apart in some functional, and both put 55 of these pairs in the same order. That leaves out any level that one of them doesn't settle, on which they may agree less. On whether a dopant can turn positive, negative, both or neither anywhere in the gap, they agree for 22 of the 23 whose stable charges both give. DD-RSH-CAM has too few of those levels to be compared.", "The remaining notes are on the crystal's structure and ground state.", "At its size, the gap in r²SCAN+rVV10 is typically 20 to 40% too narrow, by our tests, and can be under half the real one."]}, "run_times": {"this_property": ["Our DFT code, r²SCAN single point, 2 runs (6 atoms): 4 s (98 k-points) and 9 s (432 k-points) on 4 vCPUs (Intel Xeon).", "Our DFT code, r²SCAN single point with band energies, 4 runs (6 atoms): from 7 s (98 k-points, bands at 8 k-points) to 11 s (98 k-points, bands at 79 k-points) on 4 vCPUs (Intel Xeon), summing to 34 s.", "Our DFT code, HSE06 single point with band energies (6 atoms, 243 k-points, bands at 4 k-points): 47 s on 16 vCPUs (Intel Xeon).", "Our DFT code, r²SCAN DFPT Γ-point phonons, permittivity and Born charges with their ground state (6 atoms, 243 k-points, further k-points of its own for the field's response): 12 s on 16 vCPUs (Intel Xeon).", "pydefect, finite-size charge corrections, 15 runs: 2 to 4 s each on 4 vCPUs, summing to 43 s.", "Its runs, timed or not, include those on the perfect crystal, and the semilocal search for the defect's structures."]}}